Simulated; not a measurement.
{"formula": "AuInSe2", "space_group": "I-42m", "property": "second-order optical susceptibility", "method": {"name": "r²SCAN perturbation theory to third order, for the electrons at low frequency with the ions held, on the structure from r²SCAN+rVV10", "program": "The DFT code, with our own scripts for the figures over directions", "known_error": "In our tests on 17 crystals with gaps over 1.5 eV in r²SCAN, a main entry was typically 15% from the one measured with infrared light and at worst 3 times it, in NaNO₂, and small entries were far rougher."}, "notes": ["The response has local fields but no excitons, and keeps r²SCAN's own gap, which is about 1.9 eV on its k-mesh, though a mesh can miss the band edges.", "d is half of χ⁽²⁾, in Voigt's notation with x, y and z along a, b and c. Symmetry, and Kleinman's at low frequency, gives the entries that aren't listed, and all change sign in the inverted crystal.", "A powder's d is Kurtz and Perry's root mean square over orientations, which ignores phase matching. The largest d is a size, without its sign.", "The values leave out spin–orbit coupling.", "The remaining notes are on the crystal's structure and ground state.", "The gap in r²SCAN+rVV10 is typically 20 to 30% too narrow, by our tests.", "With spin–orbit coupling a gap in r²SCAN+rVV10 is usually too narrow, so it needn't be nearer the real one than the gap without."], "structure": {"cell": {"a": 5.805, "c": 13.158}, "sites": [["Au", "4e", 0, 0, 0.1083], ["In", "4d", 0, 0.5, 0.25], ["Se", "8i", 0.2061, 0.2061, 0.3745]], "relaxed_in": "r²SCAN+rVV10", "starting_structure": "a calculated one from the Open Quantum Materials Database"}, "values": {"powder_d_pm_per_V": 20.5, "largest_d_with_pump_and_harmonic_polarised_alike_pm_per_V": 28.1, "light_polarised_for_that_d": "at θ = 55° from z and φ = 45° from x", "d_pm_per_V": {"d14": -24.3}, "refractive_indices_for_light_polarised": {"across c": 2.683, "along c": 2.526}, "miller_ratio_pm_per_V": 0.099}, "ground_state": {"method": "r²SCAN+rVV10", "program": "dft", "energy_above_hull_meV_per_atom": 16, "magnetic_order": "none"}, "notes_on_the_results": {"notes": ["Miller's ratio is the powder's d over the cube of the mean linear susceptibility. The run bounds its own numerical error at 0.02 pm/V in an entry of d."]}, "run_times": {"this_property": ["r²SCAN DFPT Raman tensors and χ⁽²⁾ with their ground state (8 atoms, 4×4×4 k-mesh, 8×8×8 k-mesh for the density and further k-points of its own for the field's response): 2.3 min on 16 vCPUs (AMD EPYC)."]}}